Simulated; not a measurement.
{"formula": "V2W3Mo", "space_group": "C2/m", "property": "electric field gradients and quadrupole couplings", "method": {"name": "r²SCAN", "program": "dft", "known_error": "In our tests on 74 crystals, 83 quadrupole couplings of various elements lay typically 10% from the measured ones, and within 25% four times in five, though small ones can be far off."}, "notes": ["The gradients are for atoms at rest. Vzz is the tensor's principal value of largest size. A coupling is the size of eQVzz/h, for the isotope's tabulated quadrupole moment Q (Stone, IAEA, INDC(NDS)-0833, 2021). A site's number counts its element's sites in the structure's order.", "Spin–orbit coupling is left out, which can move the gradients at and beside W. In our tests it moved some heavy elements' by next to nothing, and Bi's in Bi₂Se₃ by over half.", "We haven't compared a gradient at W1, W2 and W3 with measurement, so the known error doesn't cover it."], "caution": "Some of these results are doubtful; see the notes after them.", "structure": {"cell": {"a": 15.81, "b": 3.107, "c": 8.75, "beta": 123.38}, "sites": [["V", "4i", 0.0845, 0, 0.2085], ["V", "4i", 0.2502, 0, 0.6218], ["W", "4i", 0.0826, 0, 0.7084], ["W", "4i", 0.2482, 0, 0.1271], ["W", "4i", 0.4134, 0, 0.5427], ["Mo", "4i", 0.4178, 0, 0.0387]], "relaxed_in": "r²SCAN", "starting_structure": "a calculated one from the Alexandria database"}, "values": {"sites": {"V1": {"Vzz_1e21_V_per_m2": -0.74, "asymmetry": 0.55, "Vzz_axis": "along c", "isotope": "51V", "quadrupole_coupling_size_MHz": 0.936, "highest_NQR_line_MHz": 0.194}, "V2": {"Vzz_1e21_V_per_m2": -0.15, "asymmetry": 0.42, "Vzz_axis": "along b", "isotope": "51V", "quadrupole_coupling_size_MHz": 0.189, "highest_NQR_line_MHz": 0.04}, "W1": {"Vzz_1e21_V_per_m2": -3.05, "asymmetry": 0.23}, "W2": {"Vzz_1e21_V_per_m2": 1.35, "asymmetry": 0.31}, "W3": {"Vzz_1e21_V_per_m2": 1.48, "asymmetry": 0.56}, "Mo": {"Vzz_1e21_V_per_m2": null}}}, "ground_state": {"method": "r²SCAN", "program": "dft", "energy_above_hull_meV_per_atom": 26, "magnetic_order": "none"}, "notes_on_the_results": {"notes": ["In 10²¹ V/m², Vzz comes out as −0.78 (asymmetry 0.40) at Mo. That isn't given as a value, since it changes much with the k-points.", "At V1, a coarser mesh of k-points changes the gradient by 9%.", "At V2, a coarser mesh of k-points changes the gradient by 25%.", "By Löwdin's projections, V1's d orbitals hold 3.92 electrons, and dxy + dx²−y² − (dxz + dyz)/2 − dz² is −0.02, with z along the axis of Vzz; V2's d orbitals hold 3.95 electrons, and dxy + dx²−y² − (dxz + dyz)/2 − dz² is 0.00, with z along the axis of Vzz. These counts move charge from anions to cations, so they compare only between sites with like neighbours, and to about 0.03 electron. A positive imbalance makes Vzz more positive, but uneven p orbitals, which aren't counted, often outweigh it.", "At W1, W2 and W3, a coarser mesh of k-points may change the gradient by up to a quarter, or by 0.04 × 10²¹ V/m² where it is small."]}, "run_times": {"this_property": ["r²SCAN single point with electric field gradients, 2 runs (12 atoms): 13 s (540 k-points) and 36 s (1,152 k-points) on 16 vCPUs (AMD EPYC).", "r²SCAN single point (12 atoms, 540 k-points): 26 s on 16 vCPUs (AMD EPYC).", "Together these used 20 vCPU-minutes."]}}